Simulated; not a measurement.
{"material": "amorphous Co₇₂B₂₃Ta₅", "nominal_atomic_percent": {"B": 23.0, "Co": 72.0, "Ta": 5.0}, "how_its_cells_were_made": "The learned potential PET-OMat-S 1.0 cooled 4 melts of about 100 atoms (starting temperature 2500 to 2600 K) at 69 to 73 K/ps, with its pressure corrected to DFT's, to 45% of their starting temperature, and then to 300 K in a few ps. VASP, in r²SCAN at one k-point, with collinear spin from a ferromagnetic start, then relaxed each glass's atoms and volume at 0 K. So fast a quench leaves more disorder than a real glass has, and the composition may really crystallise or unmix.", "cell": "Number 2 of 4. One cell's values scatter about the glass's.", "atoms_in_the_cell": {"B": 23, "Co": 72, "Ta": 5}, "structure": {"method": "A learned potential's quench, relaxed in r²SCAN by VASP.", "cubic_cell_side_angstrom": 9.949, "positions_angstrom": {"B": [[4.54, 4.77, 6.26], [8.61, 8.1, 3.81], [1.67, 9.27, 1.65], [5.96, 8.35, 3.04], [5.1, 8.52, 9.28], [1.5, 0.4, 5.71], [8.14, 1.01, 5.49], [6.19, 4.44, 9.12], [7.63, 2.64, 2.11], [4.2, 6.37, 1.65], [8.74, 9.63, 2.77], [1.38, 6.18, 6.01], [5.86, 3.92, 5.21], [4.6, 1.33, 3.99], [1.3, 3.43, 0.68], [2.61, 3.72, 4.08], [4.33, 7.26, 3.31], [0.68, 5.96, 9.09], [6.82, 1.1, 9.3], [4.57, 1.86, 7.09], [5.59, 9.01, 5.95], [7.9, 7.47, 8.05], [5.45, 4.31, 2.42]], "Co": [[9.76, 0.85, 6.88], [4.51, 9.23, 4.16], [1.48, 2.89, 2.59], [5.87, 2.65, 1.25], [7.02, 4.95, 3.95], [9.47, 2.5, 1.19], [3.12, 9.29, 0.21], [6.01, 3.53, 7.16], [4.18, 2.86, 5.37], [2.39, 6.57, 3.96], [6.0, 7.28, 4.67], [6.28, 6.73, 9.83], [1.07, 4.47, 7.45], [9.61, 9.61, 4.82], [3.37, 1.21, 8.65], [7.73, 5.39, 8.18], [3.3, 2.74, 0.56], [5.99, 6.33, 2.36], [2.39, 6.4, 7.8], [1.42, 8.45, 6.54], [4.54, 5.15, 4.14], [1.22, 2.53, 8.77], [5.46, 0.14, 7.89], [2.33, 4.87, 9.65], [3.37, 0.56, 2.22], [8.03, 7.42, 5.82], [9.85, 6.72, 7.45], [8.93, 3.79, 3.18], [7.61, 8.2, 1.85], [7.69, 0.8, 1.15], [9.09, 1.14, 9.11], [5.0, 8.33, 1.37], [7.58, 9.42, 6.81], [0.27, 8.09, 2.51], [8.88, 6.91, 9.89], [0.27, 7.24, 4.8], [7.62, 3.0, 9.41], [4.76, 4.75, 0.53], [3.55, 0.16, 6.22], [1.36, 7.75, 9.66], [7.17, 8.99, 9.41], [3.47, 8.55, 7.99], [5.96, 7.7, 7.5], [0.7, 0.66, 2.84], [2.64, 4.71, 5.76], [6.44, 5.63, 6.14], [1.49, 1.1, 0.61], [3.74, 6.94, 9.73], [9.12, 3.15, 7.46], [7.68, 3.01, 5.41], [5.15, 0.53, 0.37], [9.44, 8.83, 8.27], [2.89, 4.89, 2.21], [0.88, 4.87, 4.04], [3.97, 2.87, 2.81], [4.89, 5.64, 8.07], [2.65, 7.57, 1.95], [5.89, 1.09, 5.58], [2.57, 1.41, 4.28], [8.33, 1.45, 3.52], [2.06, 8.96, 4.13], [9.6, 9.39, 0.66], [7.38, 1.63, 7.42], [1.47, 0.07, 8.33], [8.7, 6.25, 3.13], [2.18, 2.16, 6.65], [3.51, 3.69, 7.89], [5.27, 2.5, 9.02], [9.66, 4.33, 9.53], [5.91, 0.52, 2.61], [6.16, 2.71, 3.63], [7.19, 9.36, 4.32]], "Ta": [[0.32, 2.45, 4.91], [9.05, 5.06, 5.7], [0.64, 5.65, 1.61], [7.58, 4.87, 1.15], [3.85, 7.18, 5.85]]}}, "density": {"method": "The volume that VASP's r²SCAN gave after the learned potential's quench.", "known_error": "Against 31 measured amorphous metals it was 3% high on average, and its root-mean-square error in a change was 9%.", "g_per_cm3": 9.1}}